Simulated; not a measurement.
{"formula": "CsCuH2", "space_group": "R-3m", "property": "electric field gradients and quadrupole couplings", "method": {"name": "r²SCAN", "program": "dft", "known_error": "In our tests on 74 crystals, 83 quadrupole couplings of various elements lay typically 10% from the measured ones, and within 25% four times in five, though small ones can be far off."}, "notes": ["The gradients are for atoms at rest. Vzz is the tensor's principal value of largest size. A coupling is the size of eQVzz/h, for the isotope's tabulated quadrupole moment Q (Stone, IAEA, INDC(NDS)-0833, 2021). A site's number counts its element's sites in the structure's order.", "Our tests had no ²H."], "caution": "The crystal's structure or ground state is in some doubt; see the notes after the results.", "values": {"sites": {"Cs": {"Vzz_1e21_V_per_m2": 15.3, "asymmetry": 0.45, "isotope": "133Cs", "quadrupole_coupling_size_MHz": 1.27, "highest_NQR_line_MHz": 0.266}, "Cu": {"Vzz_1e21_V_per_m2": 4.43, "asymmetry": 0.31, "Vzz_axis": "at 85° to the line to its nearest atom, an H", "isotope": "63Cu", "quadrupole_coupling_size_MHz": 23.6, "highest_NQR_line_MHz": 12.0}, "H1": {"Vzz_1e21_V_per_m2": -0.48, "asymmetry": 0.58, "isotope": "2H", "quadrupole_coupling_size_MHz": 0.033, "highest_NQR_line_MHz": 0.03}, "H2": {"Vzz_1e21_V_per_m2": -0.34, "asymmetry": 0.31, "isotope": "2H", "quadrupole_coupling_size_MHz": 0.024, "highest_NQR_line_MHz": 0.02}}}, "structure": {"cell": {"a": 9.325, "c": 17.512}, "sites": [["Cs", "18h", 0.1398, 0.8602, 0.1034], ["Cu", "18h", 0.0948, 0.9052, 0.3049], ["H", "18h", 0.1072, 0.8928, 0.7194], ["H", "18h", 0.1397, 0.8603, 0.3971]], "relaxed_in": "r²SCAN", "starting_structure": "a calculated one from the Alexandria database"}, "ground_state": {"method": "r²SCAN", "program": "dft", "energy_above_hull_meV_per_atom": 81, "magnetic_order": "none"}, "notes_on_the_results": {"notes": ["By Löwdin's projections, Cu's d orbitals hold 9.77 electrons, and dxy + dx²−y² − (dxz + dyz)/2 − dz² is −0.01, with z along the axis of Vzz. These counts move charge from anions to cations, so they compare only between sites with like neighbours, and to about 0.03 electron. A positive imbalance makes Vzz more positive, but uneven p orbitals, which aren't counted, often outweigh it.", "The remaining notes are on the crystal's structure and ground state.", "The crystal lies 81 meV per atom above another structure of this formula, one from our own calculations in space group C2/c.", "In r²SCAN, a gap as narrow as this crystal's is often half the real one, or less."]}, "run_times": {"this_property": ["r²SCAN single point with electric field gradients (24 atoms, 80 k-points): 23 s on 4 vCPUs (Intel Xeon).", "r²SCAN single point (24 atoms, 80 k-points): 32 s on 4 vCPUs (Intel Xeon).", "Together these used 3.7 vCPU-minutes."]}}